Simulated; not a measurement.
{"series": "Core levels after a step on α-cristobalite SiO₂(101) with 4.9 single silanols per nm²: first M(C₅H₅)(NMe₂)₃ binds at O–H and loses NMe₂ as HNMe₂; and in this step O₃ adds across a C–C bond of the grafted group's Cp", "what_changes": "the central atom M", "about": "These values are gathered from the members' own records, and the series may have further members that aren't given here. A pair of members is compared in the methods that have both. The methods disagree on it if two put it in opposite orders, each by more than any stated margin, and it's otherwise too close to tell if one is within that margin. Signs are counted likewise. A percentage is null where the mean size is within the margin. Agreement between methods doesn't show that they're right.", "quantities": [{"quantity": "O 1s binding energy from the clean face's vacuum level, in eV", "methods_and_checks": ["Plane-wave PAW DFT in VASP 6.6.1, as the difference of total energies with and without a core hole, corrected on a surface for the hole's periodic images. Each functional takes the same structure, which r²SCAN+rVV10 in our DFT code relaxed, mostly from a learned potential's proposal. Each element's binding energies are tied to one measured line, so the functionals' agreement on their size shows little, and it's their changes between members that test them. The runs have a frozen core, and on our test molecules r²SCAN's 2p shifts of Al, Si, P and S were on average 6 to 7% larger than all-electron PySCF's, by up to 0.6 eV, and some metals' were off by as large a share or more. A small shift whose initial- and final-state parts nearly cancel can be off by a larger one. A member with unlike atoms of an element gives the sort that its note names. Unless the quantity names an element, that atom can be of another element from one member to the next, as the one that binds comes first. Outside metals each face has its own zero, its vacuum level, so a change of binding energy between faces includes that of their potentials, and spectra wouldn't show it as it stands. Members can differ in their site and coverage, and their own records have the known errors."], "members": [{"member": "Hf", "note": "1s of O in C9H17HfN2O3, bonded to C and O; the mean of 1 at 538.87 and 1 at 539.15 in r²SCAN; its own record has a doubt; its sort is unchecked against measurements. At least one line's energy was slow to settle, probably as electrons drifted into a level that the hole pulls down, so every functional's value may include some or all of that transfer.", "HSE06": 539.2, "PBEsol": 539.06}, {"member": "Ti", "note": "1s of O in C9H17N2O3Ti, bonded to C and O; the mean of 1 at 539.15 and 1 at 539.56 in r²SCAN; its own record has a doubt; its sort is unchecked against measurements. At least one line's energy was slow to settle, probably as electrons drifted into a level that the hole pulls down, so every functional's value may include some or all of that transfer.", "HSE06": 539.54, "PBEsol": 539.39}, {"member": "Zr", "note": "1s of O in C9H17N2O3Zr, bonded to 2 O; its own record has a doubt; its sort is unchecked against measurements. Its energy was slow to settle, probably as electrons drifted into a level that the hole pulls down, so every functional's value may include some or all of that transfer.", "r²SCAN": 540.1, "HSE06": 540.51, "PBEsol": 540.07}]}, {"quantity": "N 1s binding energy from the clean face's vacuum level, in eV", "methods_and_checks": ["Plane-wave PAW DFT in VASP 6.6.1, as the difference of total energies with and without a core hole, corrected on a surface for the hole's periodic images. Each functional takes the same structure, which r²SCAN+rVV10 in our DFT code relaxed, mostly from a learned potential's proposal. Each element's binding energies are tied to one measured line, so the functionals' agreement on their size shows little, and it's their changes between members that test them. The runs have a frozen core, and on our test molecules r²SCAN's 2p shifts of Al, Si, P and S were on average 6 to 7% larger than all-electron PySCF's, by up to 0.6 eV, and some metals' were off by as large a share or more. A small shift whose initial- and final-state parts nearly cancel can be off by a larger one. A member with unlike atoms of an element gives the sort that its note names. Unless the quantity names an element, that atom can be of another element from one member to the next, as the one that binds comes first. Outside metals each face has its own zero, its vacuum level, so a change of binding energy between faces includes that of their potentials, and spectra wouldn't show it as it stands. Members can differ in their site and coverage, and their own records have the known errors."], "members": [{"member": "Hf", "note": "1s of N in C9H17HfN2O3, bonded to 2 C and Hf; its sort is unchecked against measurements", "r²SCAN": 403.48, "HSE06": 403.53, "PBEsol": 403.67}, {"member": "Ti", "note": "1s of N in C9H17N2O3Ti, bonded to 2 C and Ti; its sort is unchecked against measurements", "r²SCAN": 403.75, "HSE06": 403.8, "PBEsol": 403.88}, {"member": "Zr", "note": "1s of N in C9H17N2O3Zr, bonded to 2 C and Zr; its sort is unchecked against measurements", "r²SCAN": 403.27, "HSE06": 403.28, "PBEsol": 403.44}], "agreement": {"margin": 0.1, "all methods": {"on_each_member's_sign": {"agree": 3, "disagree": 0}, "on_each_pair's_order": {"agree": 3, "disagree": 0}}, "HSE06 against r²SCAN": {"on_each_member's_sign": {"agree": 3, "disagree": 0}, "on_each_pair's_order": {"agree": 3, "disagree": 0}, "mean_difference": 0.0367, "mean_absolute_difference_as_percent_of_the_mean_size": 0.0, "mean_absolute_difference_in_changes_between_members_as_percent_of_their_mean_size": 8.3}, "PBEsol against r²SCAN": {"on_each_member's_sign": {"agree": 3, "disagree": 0}, "on_each_pair's_order": {"agree": 3, "disagree": 0}, "mean_difference": 0.163, "mean_absolute_difference_as_percent_of_the_mean_size": 0.0, "mean_absolute_difference_in_changes_between_members_as_percent_of_their_mean_size": 12.5}}}, {"quantity": "C 1s binding energy from the clean face's vacuum level, in eV", "methods_and_checks": ["Plane-wave PAW DFT in VASP 6.6.1, as the difference of total energies with and without a core hole, corrected on a surface for the hole's periodic images. Each functional takes the same structure, which r²SCAN+rVV10 in our DFT code relaxed, mostly from a learned potential's proposal. Each element's binding energies are tied to one measured line, so the functionals' agreement on their size shows little, and it's their changes between members that test them. The runs have a frozen core, and on our test molecules r²SCAN's 2p shifts of Al, Si, P and S were on average 6 to 7% larger than all-electron PySCF's, by up to 0.6 eV, and some metals' were off by as large a share or more. A small shift whose initial- and final-state parts nearly cancel can be off by a larger one. A member with unlike atoms of an element gives the sort that its note names. Unless the quantity names an element, that atom can be of another element from one member to the next, as the one that binds comes first. Outside metals each face has its own zero, its vacuum level, so a change of binding energy between faces includes that of their potentials, and spectra wouldn't show it as it stands. Members can differ in their site and coverage, and their own records have the known errors."], "members": [{"member": "Hf", "note": "1s of C in C9H17HfN2O3, bonded to H, O and 2 C; its sort is unchecked against measurements", "r²SCAN": 291.56, "HSE06": 291.7, "PBEsol": 291.6}, {"member": "Ti", "note": "1s of C in C9H17N2O3Ti, bonded to 3 H and N; its sort is unchecked against measurements", "r²SCAN": 291.27, "HSE06": 291.3, "PBEsol": 291.22}, {"member": "Zr", "note": "1s of C in C9H17N2O3Zr, bonded to H, O and 2 C; its sort is unchecked against measurements", "r²SCAN": 292.4, "HSE06": 292.6, "PBEsol": 292.35}], "agreement": {"margin": 0.1, "all methods": {"on_each_member's_sign": {"agree": 3, "disagree": 0}, "on_each_pair's_order": {"agree": 3, "disagree": 0}}, "HSE06 against r²SCAN": {"on_each_member's_sign": {"agree": 3, "disagree": 0}, "on_each_pair's_order": {"agree": 3, "disagree": 0}, "mean_difference": 0.123, "mean_absolute_difference_as_percent_of_the_mean_size": 0.0, "mean_absolute_difference_in_changes_between_members_as_percent_of_their_mean_size": 15.0}, "PBEsol against r²SCAN": {"on_each_member's_sign": {"agree": 3, "disagree": 0}, "on_each_pair's_order": {"agree": 3, "disagree": 0}, "mean_difference": -0.02, "mean_absolute_difference_as_percent_of_the_mean_size": 0.0, "mean_absolute_difference_in_changes_between_members_as_percent_of_their_mean_size": 8.0}}}, {"quantity": "shift from the substrate's own line, of a surface atom that the species has changed, in eV", "methods_and_checks": ["Plane-wave PAW DFT in VASP 6.6.1, as the difference of total energies with and without a core hole, corrected on a surface for the hole's periodic images. Each functional takes the same structure, which r²SCAN+rVV10 in our DFT code relaxed, mostly from a learned potential's proposal. Each element's binding energies are tied to one measured line, so the functionals' agreement on their size shows little, and it's their changes between members that test them. The runs have a frozen core, and on our test molecules r²SCAN's 2p shifts of Al, Si, P and S were on average 6 to 7% larger than all-electron PySCF's, by up to 0.6 eV, and some metals' were off by as large a share or more. A small shift whose initial- and final-state parts nearly cancel can be off by a larger one. A member with unlike atoms of an element gives the sort that its note names. Unless the quantity names an element, that atom can be of another element from one member to the next, as the one that binds comes first. Outside metals each face has its own zero, its vacuum level, so a change of binding energy between faces includes that of their potentials, and spectra wouldn't show it as it stands. Members can differ in their site and coverage, and their own records have the known errors."], "members": [{"member": "Hf", "note": "1s of surface O bonded to Si, and to Hf of the species; its sort is unchecked against measurements", "r²SCAN": -1.23, "HSE06": -1.24, "PBEsol": -1.17}, {"member": "Ti", "note": "1s of surface O bonded to Si, and to Ti of the species; its sort is unchecked against measurements", "r²SCAN": -1.23, "HSE06": -1.23, "PBEsol": -1.16}, {"member": "Zr", "note": "1s of surface O bonded to Si, and to Zr of the species; its sort is unchecked against measurements", "r²SCAN": -1.61, "HSE06": -1.61, "PBEsol": -1.55}], "agreement": {"margin": 0.1, "all methods": {"on_each_member's_sign": {"agree": 3, "disagree": 0}, "on_each_pair's_order": {"agree": 2, "disagree": 0, "too_close_to_tell": 1}}, "HSE06 against r²SCAN": {"on_each_member's_sign": {"agree": 3, "disagree": 0}, "on_each_pair's_order": {"agree": 2, "disagree": 0, "too_close_to_tell": 1}, "mean_difference": -0.00333, "mean_absolute_difference_as_percent_of_the_mean_size": 0.2, "mean_absolute_difference_in_changes_between_members_as_percent_of_their_mean_size": 2.6}, "PBEsol against r²SCAN": {"on_each_member's_sign": {"agree": 3, "disagree": 0}, "on_each_pair's_order": {"agree": 2, "disagree": 0, "too_close_to_tell": 1}, "mean_difference": 0.0633, "mean_absolute_difference_as_percent_of_the_mean_size": 4.7, "mean_absolute_difference_in_changes_between_members_as_percent_of_their_mean_size": 2.6}}}]}